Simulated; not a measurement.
{"formula": "CuAl3As2Se2", "space_group": "P-4m2", "property": "point defect", "of": {"defect": "Se vacancy"}, "method": {"name": "r²SCAN supercell at one k-point, searched from several starting structures in PBEsol, corrected for its size, and set against HSE06's band edges", "program": "VASP 6.6.1, with our DFT code for the band edges and the permittivity, and pydefect 0.10.1 for the correction", "known_error": "Seven anion vacancies' levels were 0.6 eV from measured ones on average; formation energies were 0.5 eV off for Schottky and Frenkel pairs, nearly all in halides, and a like calculation of neutral oxygen vacancies was 0.8 eV off."}, "notes": ["Charges from +2 to −2 were calculated, in a supercell of 64 atoms whose images lie 11.2 Å apart. There, at one mean-value k-point, away from Γ, VASP relaxed 14 defect structures with PBEsol, and then, with r²SCAN, the best at each charge that the defect held. A relaxation stops, often at its first step in the second functional, once it is predicted to gain under 4 meV more in the first or 8 meV in the second, and that gain is counted. One that runs out of steps may have up to 50 meV left. The size correction (after Kumagai and Oba) uses a static permittivity of 9.4 to 9.7 by axis.", "The remaining notes are on the crystal's structure and ground state.", "r²SCAN puts Cu's and Ag's filled d levels too high, so such a compound's gap is typically 0.6 to 1.1 eV too narrow, and can close."], "caution": "Some of these results are doubtful; see the notes after them.", "structure": {"cell": {"a": 3.972, "c": 11.271}, "sites": [["Cu", "1a", 0, 0, 0], ["Al", "1d", 0, 0, 0.5], ["Al", "2f", 0.5, 0.5, 0.2469], ["As", "2g", 0, 0.5, 0.3728], ["Se", "2g", 0, 0.5, 0.8779]], "relaxed_in": "r²SCAN", "starting_structure": "a calculated one, made by putting other elements into a structure from the Materials Project or the Crystallography Open Database and relaxing it with the learned potential PET-OMat"}, "values": {"host_band_gap_eV": 2.03, "stable_charges": null, "transition_levels": [{"charges": "+2/0", "above_valence_band_eV": 0.49, "below_conduction_band_eV": 1.54}, {"charges": "0/-1", "above_valence_band_eV": null, "below_conduction_band_eV": null}, {"charges": "-1/-2", "above_valence_band_eV": null, "below_conduction_band_eV": null}], "formation_energy_with_fermi_level_at_valence_band_top_eV": {"+2": 1.96, "+1": 2.97, "0": 2.95, "-1": 3.54, "-2": 5.16}, "formation_energy_with_fermi_level_in_mid_gap_eV": 2.53, "growth_for_these_energies": {"favours_the_defect": "most", "chemical_potentials_from_elements_at_0_K_eV": {"Se": -0.99}, "in_equilibrium_with": ["the phases into which the crystal would decompose, in its place", "elemental Cu", "solid CuAlSe₂ from the Materials Project", "solid CuAl₅Se₈ (structure by analogy)"]}, "opposite_growth": {"chemical_potentials_from_elements_at_0_K_eV": {"Se": -0.84}, "in_equilibrium_with": ["the phases into which the crystal would decompose, in its place", "elemental As", "solid AlAs from the Materials Project", "solid CuAlSe₂ from the Materials Project", "solid CuAl₅Se₈ (structure by analogy)"], "adds_to_formation_energy_eV": 0.15}, "unpaired_electrons": {"+2": 0, "0": 0, "-1": 1, "-2": 0}}, "ground_state": {"method": "r²SCAN", "program": "our DFT code", "energy_above_hull_meV_per_atom": 10, "magnetic_order": "none"}, "notes_on_the_results": {"notes": ["Aligned by the mean electrostatic potential, HSE06's valence-band top lies 0.62 eV below r²SCAN's, and its conduction-band bottom 0.02 eV above r²SCAN's, whose gap is 1.39 eV with the supercell's settings. Unless it is said below, a deep level stays put while those edges move, so its depth changes by that edge's shift.", "The level (+2/0) takes more than one electron at once (negative U), and there the charge +1 lies 0.51 eV higher.", "At a charge of +2, its 2 nearest Cu (at first 2.42 Å away) move about 0.6 Å outwards, and its 2 nearest Al (at first 2.43 Å away) move about 0.6 Å outwards. At a charge of 0, its 2 nearest Cu (at first 2.42 Å away) move about 0.5 Å outwards, and its 2 nearest Al (at first 2.43 Å away) move about 0.4 Å inwards. At a charge of −1, with one unpaired electron and 64% of the atoms' spin on two Al and two Cu, one Cu atom nearby moves 1.3 Å towards the site, and then has 1 Cu at 2.38 Å, 1 Se at 2.56 Å and 2 Al at 2.60 to 2.66 Å, while one other Cu atom moves 1.3 Å towards the site. At a charge of −2, one Cu atom nearby moves 1.6 Å towards the site, and then has 1 Cu at 2.31 Å, 2 Al at 2.50 Å and 1 Se at 2.56 Å, while one other Cu atom moves 1.6 Å towards the site.", "These energies put the crystal 10 meV per atom above its competing phases of other formulas, which is within the functional's error, so it is taken as level with them, which narrows the chemical potentials' range or fixes them.", "The following capture's numbers are only for information, and aren't settled, since its level isn't. At a charge of 0 the defect can capture an electron from the conduction-band bottom, which frees 1.44 eV. The atoms then rearrange, by 22.1 amu^½ Å in mass-weighted distance, and give 1.33 eV to phonons, so the emission peaks at 0.10 eV. An atom moves by 1.5 Å or more, so that distance is too long if a like site lies nearer. By the forces that set off that motion, the phonons' mean energy is 10 meV, and so the Huang–Rhys factor is 140. That makes the band 0.27 eV wide at half its height in the cold, and 0.62 eV at 300 K. The two states' parabolas cross 0.00 eV up, which is the classical barrier to capture without light. Any error in HSE06's gap passes into these energies. One pair of parabolas doesn't describe so long a move, so the phonons' energy, the Huang–Rhys factor and the barrier can't be trusted. By these energies so much of what the capture frees goes to phonons that it would hardly give light, so its peak and width are only for information. In our tests in GaN, this method's emission peaks were 0.15 to 0.9 eV too low.", "This method gives each carrier all of its band edge's move from r²SCAN to HSE06, or none of it, though a carrier may really take a part. Carriers that several atoms near the defect share are given none, which may leave the calculated state too low at a charge of −1. That leaves the list of stable charges and the levels (0/−1) and (−1/−2) unsettled.", "These numbers aren't settled, and are only for information. The charges that came out stable are +2, 0, −1 and −2. Counted from the valence-band top, the runs put the level (0/−1) at 0.59 eV and the level (−1/−2) at 1.61 eV.", "The level (+2/0) lies inside r²SCAN's own valence band, and would leave the gap if it moved with that edge to HSE06's. Only the nearest neighbours are listed, so longer bonds may be left out."]}, "run_times": {"this_property": ["Our DFT code, r²SCAN single point (8 atoms, 50 k-points): 8 s on 4 vCPUs (AMD EPYC).", "Our DFT code, HSE06 single point with band energies (8 atoms, 147 k-points, bands at 3 k-points): 88 s on 16 vCPUs (AMD EPYC).", "Our DFT code, r²SCAN single point with band energies (8 atoms, 150 k-points, bands at 4 k-points): 13 s on 4 vCPUs (AMD EPYC).", "Our DFT code, r²SCAN DFPT Γ-point phonons, permittivity and Born charges with their ground state (8 atoms, 128 k-points, further k-points of its own for the field's response): 41 s on 16 vCPUs (AMD EPYC).", "pydefect, finite-size charge corrections, 16 runs: 2 to 3 s each on 4 vCPUs, summing to 35 s.", "Its runs, timed or not, include those on the perfect crystal, and any on an element, but not those behind its hull of competing phases."]}}